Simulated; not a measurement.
{"formula": "In4Sn", "space_group": "C2/m", "property": "relaxed structure and formation energy", "method": {"name": "r²SCAN", "program": "dft", "known_error": "On alloys and other crystals with few anions or none in our tests, it missed measured formation enthalpies by 0.05 eV per atom and volumes by 1.5% on average. Its competing phases and elements may have used any of our builds. Put on one zero, their energies agreed within 0.13 meV per atom in nine of ten, but about one magnetic run in fifty ended in another state."}, "notes": ["DFT took every step of the relaxation. No distortion of lower symmetry was looked for, except any that an order of spins or orbitals brings, so the crystal may be unstable against one.", "The hull is built from a list of measured and predicted phases of these elements, in the same method. Most of those were relaxed by a learned potential and then loosely by DFT, which in a few left the potential's cell as it was.", "The states at the Fermi level are averaged over about 0.1 eV.", "A label such as In1 counts that element's sites, in the structure's order.", "The formation energy is relative to tetragonal In and grey Sn.", "r²SCAN puts grey tin, the reference for Sn, about 0.1 eV per atom too far below white tin, the metal (against the real difference in Mehl et al., arXiv:2010.07168). So a metal's formation energy can be about 0.1 eV too high for each Sn atom, as our fit to measured intermetallics also finds, with a wide scatter. That changes its energy above the hull only where elemental Sn is a competing phase."], "caution": "Some of these results are doubtful; see the notes after them.", "values": {"formation_energy_eV_per_atom": 0.045, "energy_above_hull_meV_per_atom": 60, "cohesive_energy_eV_per_atom": 2.53, "band_gap_eV": 0.0, "states_at_fermi_level_per_eV_per_atom": 0.43, "unenhanced_sommerfeld_coefficient_mJ_per_K2_per_mol_of_atoms": 1.01, "density_g_per_cm3": 7.2, "volume_Å3_per_atom": 26.67, "magnetic_order": "none", "formation_energy_with_spin_orbit_eV_per_atom": 0.045, "band_gap_with_spin_orbit_eV": 0.0, "states_at_fermi_level_with_spin_orbit_per_eV_per_atom": 0.43, "dimensions_of_bonding": 3, "is_polar": false, "nearest_neighbours_Å": {"In–In": 3.15, "In–Sn": 3.16}, "neighbours": {"In1": "9 In at 3.15 to 3.59 Å and 3 Sn (2 at 3.51 and 1 at 3.54 Å) [cuboctahedron]", "In2": "3 Sn (2 at 3.16 and 1 at 3.38 Å) and 9 In at 3.17 to 3.59 Å [cuboctahedron]", "Sn": "12 In at 3.16 to 3.54 Å [cuboctahedron]"}, "lowest_mixture_of_other_formulas": [{"formula": "In", "space_group": "Cmce", "share_of_atoms": 0.8, "formation_energy_eV_per_atom": -0.019, "lies_below_the_elements_reference": true, "structure_is_by_analogy": true}, {"formula": "Sn", "share_of_atoms": 0.2}], "energy_above_that_mixture_meV_per_atom": 60, "lower_form_from_a_second_start": {"space_group": "C2/m", "cell": {"a": 10.03, "b": 5.208, "c": 7.132, "beta": 134.54}, "sites": [["In", "4i", 0.1998, 0, 0.5993], ["In", "4i", 0.4001, 0, 0.1994], ["Sn", "2a", 0, 0, 0]]}}, "structure": {"cell": {"a": 10.136, "b": 4.49, "c": 7.337, "beta": 126.99}, "sites": [["In", "4i", 0.1971, 0, 0.5948], ["In", "4i", 0.3994, 0, 0.1989], ["Sn", "2a", 0, 0, 0]], "relaxed_in": "r²SCAN", "before_relaxation": {"source": "a calculated one from the Alexandria database", "space_group": "C2/m", "cell": {"a": 9.482, "b": 5.129, "c": 6.637, "beta": 122.15}, "sites": [["In", "4i", 0.1992, 0, 0.5972], ["In", "4i", 0.3995, 0, 0.1998], ["Sn", "2a", 0, 0, 0]]}}, "notes_on_the_results": {"notes": ["The values with spin–orbit coupling rest on a further run, with no atom moved. All the others leave it out. The coupling's change in the states at the Fermi level is only rough, above all near a band's edge, since its tetrahedra aren't corrected for the bands' curvature.", "The crystal's relaxation moved far from the starting structure.", "Started from a learned potential's guess instead, DFT relaxes the crystal into another form, with space group I4/m and 26.55 Å³ per atom, which is 5 meV per atom lower.", "That form is given in the lower symmetry that it has within 0.03 Å.", "Neighbours in that form: In1 has 9 In at 3.18 to 3.45 Å and 3 Sn (1 at 3.20 and 2 at 3.46 Å) [cuboctahedron]. In2 has 9 In at 3.18 to 3.45 Å and 3 Sn (1 at 3.18 and 2 at 3.44 Å) [cuboctahedron]. Sn has 12 In at 3.18 to 3.46 Å [cuboctahedron].", "The other values and the later notes are of the crystal, and not of that form.", "Another structure of this formula, one built by analogy with a form of In₄Pb, in space group C2/m too, lies 3 meV per atom above the crystal, which counts as a tie, and has nearly the same volume.", "No moments survive from a start with parallel spins."]}, "run_times": {"relaxation_and_ground_state": ["The learned potential PET-MAD, first guess at the structure, which DFT may not use (5 atoms): 19 s on 4 vCPUs (AMD EPYC).", "r²SCAN single point, 7 runs (5 atoms): from 8 s (256 k-points, light settings) to 15 s (256 k-points, spin-polarised, light settings) on 4 vCPUs (AMD EPYC), summing to 80 s.", "r²SCAN single point, 4 runs (10 atoms, 128 k-points, spin-polarised, light settings): 7 to 10 s each on 16 vCPUs, summing to 33 s.", "r²SCAN relaxation, 7 runs (5 atoms): from 8 s (288 k-points, 3 steps) to 42 s (672 k-points, 19 steps) on 16 vCPUs (AMD EPYC), summing to 2.2 min.", "r²SCAN relaxation, 2 runs (5 atoms, 108 k-points): 11 s (5 steps) and 12 s (6 steps) on 4 vCPUs (AMD EPYC).", "r²SCAN single point with band energies (5 atoms, 384 k-points, bands at 432 k-points): 8 s on 16 vCPUs (AMD EPYC).", "r²SCAN single point with density of states (5 atoms, 196 k-points, 1,568-point k-mesh for the density of states): 5 s on 16 vCPUs (AMD EPYC).", "r²SCAN+SOC single point with density of states (5 atoms, 196 k-points, 1,568-point k-mesh for the density of states): 19 s on 16 vCPUs (AMD EPYC).", "Together these used 61 vCPU-minutes."]}}